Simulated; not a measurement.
{"formula": "MgPd7Se2", "space_group": "I4/mmm", "property": "orbital make-up of the electronic states", "method": {"name": "r²SCAN, with Löwdin's projections of the states", "program": "our DFT code", "known_error": "In our tests on 61 crystals, our DFT code and VASP agreed within 0.05 eV on a centre and 1 point on a share nine times in ten, but another choice of orbitals often changes a share by 10 to 60% of itself, and typically moves a centre by 0.1 eV, or by 0.3 for an early metal's d and 0.7 for a metal's p."}, "notes": ["Our DFT code projects the states on free atoms' orbitals, made orthogonal by Löwdin's method, and our own script averages over energy, so counts and shares are approximate.", "A shell's centre is the mean energy of the middle 80% of its filled states, over all its element's atoms, and its marks are the means around their 10% and 90% points. Its count includes its share of the bonds, so a formally empty shell has one too.", "Energies are from the Fermi level, and states are counted down to −12 eV, or −17 for Se 4p. A shell may have gaps between its marks, so its centre is a mean and needn't be a level. Weight in a distant band can pull a mark far out, and the centre too.", "Densities of states are of both spins, and are converged to about 5%, except beside narrow peaks and in dips. Those at the Fermi level are averaged over about 0.1 eV, so beside a steep edge they take in its tail.", "The rest of the states lies in shells that aren't named, such as most elements' outer s, or in no orbital, as between the atoms. Most metals' empty p shells aren't projected on, so their neighbours' counts and shares take in part of that weight.", "These states are calculated without spin–orbit coupling, which would split Se 4p."], "values": {"filled_shells": {"Pd 4d": {"electrons_per_atom": 9.3, "centre_eV": -2.83, "lower_mark_eV": -4.8, "upper_mark_eV": -1.2}, "Se 4p": {"electrons_per_atom": 4.3, "centre_eV": -5.47, "lower_mark_eV": -6.9, "upper_mark_eV": -1.0}}, "states_at_the_fermi_level_per_eV_per_atom": 0.73, "mean_states_per_eV_per_atom_in_ranges_from_the_fermi_level": {"−1.5 to 0 eV": 0.73, "−0.3 to 0 eV": 0.53, "0 to 0.3 eV": 0.62, "0 to 1.5 eV": 0.39}, "shares_at_the_fermi_level_percent": {"Pd 4d": 60, "Se 4p": 26, "the rest": 15}, "states_at_the_fermi_level_per_eV_per_atom_of_its_element": {"Pd 4d": 0.62, "Se 4p": 0.93}}, "structure": {"cell": {"a": 4.007, "c": 20.647}, "sites": [["Mg", "2a", 0, 0, 0], ["Pd", "2b", 0, 0, 0.5], ["Pd", "4d", 0, 0.5, 0.25], ["Pd", "8g", 0, 0.5, 0.094], ["Se", "4e", 0, 0, 0.3315]], "relaxed_in": "r²SCAN", "starting_structure": "a calculated one from the Alexandria database"}, "ground_state": {"method": "r²SCAN", "program": "our DFT code", "energy_above_hull_meV_per_atom": 68, "magnetic_order": "none"}, "notes_on_the_results": {"notes": ["Within 1.5 eV of the Fermi level the density of states, per eV and atom and averaged over about 0.1 eV, is highest (1.55) at the lower end of that range. Within 1.5 eV of the Fermi level it is lowest (0.22) at the upper end of that range."]}, "run_times": {"this_property": ["Our DFT code, r²SCAN single point with density of states (10 atoms, 9×9×9 k-mesh, 17×17×17 k-mesh for the density of states): 39 s on 16 vCPUs (Intel Xeon)."]}}